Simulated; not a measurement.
{"material": "amorphous SiO₂/largely crystalline HfO₂ with an oxide layer of 75% Ti and 25% W", "family": "dipole layers between amorphous silica and largely crystalline hafnia", "design": {"dopant": "W", "codopant": "Ti", "share": 75}, "added_cations_1e14_per_cm2": {"Ti": 5.44, "W": 1.81}, "method": "Learned potentials made this structure. NEP89 quenched the two films, and PET-MAD relaxed them, and then, with every mass set to 25 u, melted the middle of the stack at 5000 K, held it at 3200 K for 4.5 ps, cooled it to 1400 K in 9 ps and then to 100 K, and relaxed it. r²SCAN at 500 eV (PAW, Γ point, dipole correction) then relaxed it for up to 12 steps, towards 0.12 eV/Å. Atoms tagged 0 stayed where the potentials put them, and those tagged 2 moved as one body. The undoped stacks' and crystalline oxides' values were calculated beforehand in the DFT code, with the same PAW files. A threshold shift is the vacuum step of a blank, which is the same stack with a layer of HfO₂, less this stack's.", "check_against_measurements": "This method missed its check: for six elements, differences between mean shifts were 0.32 V off, where 0.25 was allowed and predicting no change gives 0.44. That supports a large change's direction, and not its size. The other quantities are unchecked. Measured with Ti alone, in other stacks: about +0.25 V for 1 nm of its oxide (Maeng et al., Applied Physics Letters 96, 082905, 2010). No measured shift was compared for W.", "limits": "There is no silicon channel, gate metal or fixed charge, and the layer was put at the interface by hand. The potentials have no explicit long-range electrostatics. PET-MAD's energies favour large dipoles more than r²SCAN's do, so it probably exaggerates differences between layers. The slab's free faces can set its gap. The melt's height is fixed by an assumed volume for each oxide, which the added thickness mostly repeats.", "note": "This is one small glass. Its step scatters from glass to glass by 0.6 to 1.2 V, depending on the layer, so only the mean of many is a prediction. A state's shares are as the DFT code divides it among the atoms, and another division would give other shares.", "zero_of_the_shifts": "The blank only adds HfO₂ to HfO₂, which should shift nothing, yet its vacuum step lies 0.26 ± 0.05 V from that of the stack with no layer, for an unknown cause. So the zero of these shifts is unsure by about that much, and those from the blank were mostly more negative than the measured ones. This layer's mean shift is negative from the blank and positive from the stack with no layer, so the calculation doesn't show which way it moves a threshold.", "threshold_shift_of_all_cells_V": {"mean": -0.244, "standard_error": 0.078, "cells": 125, "mean_from_the_stack_with_no_layer": 0.011}, "r2SCAN": {"vacuum_step_hafnia_less_silica_eV": -0.902, "slab_gap_eV": 3.151, "highest_filled_state_shares": {"O": 0.96, "Si": 0.0, "Hf": 0.04, "Ti": 0.01, "W": 0.0}, "lowest_empty_state_shares": {"O": 0.21, "Si": 0.0, "Hf": 0.04, "Ti": 0.73, "W": 0.02}, "threshold_shift_V": -0.668, "largest_force_left_eV_per_angstrom": 0.054, "dopants": {"Ti": {"effective_coordination_number": 4.38, "oxygen_bond_angstrom": 1.878, "share_of_its_oxygens_on_Si": 0.26, "share_of_its_oxygens_on_Hf": 0.57}, "W": {"effective_coordination_number": 4.81, "oxygen_bond_angstrom": 1.851, "share_of_its_oxygens_on_Si": 0.0, "share_of_its_oxygens_on_Hf": 0.82}}, "Si_O_Si_bridges": 44, "oxygens_on_one_Si": 8, "O_O_bonds": 0}, "structure_from_the_learned_potentials": {"cell_angstrom": [10.5, 10.5, 29.0], "elements": "O Si Si O O Si Si O O Si O O O O O O Si Si O O O O O Si O O O O O Si O O Si Si Si O O O O O Si O Si O O Si O Si O O O O O O Si Si Si O Si O Si O O O O O Si Si Si O O O O O O O Hf O O Hf Hf O Hf O Hf O O Hf O O O Hf O O Hf O Hf O O Hf O O O O Hf O O O Hf Hf O O O Hf O Hf O Hf O O O Hf O Hf O Hf O O O Hf O O Hf O O Hf O Hf O O O Hf O O Ti Ti Ti O Ti Ti O O O O W O Ti O O O W O O O O O O O O O", "tags": "01110110100100100000110011110000010110001101001101000110001101001101100012212112121121211212222111121122221221122221211121122112121112212211212211111111111111111111111111", "positions_angstrom": [[3.617, 1.126, 7.199], [0.563, 1.414, 13.358], [9.177, 10.277, 11.607], [8.706, 0.74, 10.371], [2.63, 7.328, 5.372], [5.915, 6.026, 12.035], [1.622, 1.324, 10.573], [6.095, 4.151, 5.609], [8.003, 9.2, 11.871], [1.507, 3.139, 5.995], [9.418, 0.23, 5.826], [1.767, 8.233, 9.708], [2.141, 4.634, 5.756], [0.182, 6.115, 5.818], [6.099, 2.882, 10.009], [10.441, 2.784, 5.662], [6.279, 2.517, 5.799], [1.749, 6.162, 6.148], [7.219, 9.412, 6.678], [8.988, 1.961, 7.749], [2.203, 10.446, 11.168], [0.208, 2.511, 14.524], [2.459, 2.173, 5.098], [8.832, 9.543, 6.778], [5.992, 4.446, 12.199], [4.466, 8.491, 10.887], [0.281, 4.914, 10.269], [2.235, 8.054, 12.237], [9.32, 8.074, 6.382], [2.61, 7.685, 8.468], [4.846, 8.746, 6.139], [6.202, 2.205, 7.398], [6.778, 5.261, 6.6], [8.514, 7.667, 12.282], [9.443, 6.507, 6.754], [8.382, 4.828, 10.341], [8.154, 2.855, 11.771], [1.699, 2.822, 7.59], [9.465, 6.393, 8.385], [7.808, 2.2, 5.348], [1.517, 8.97, 11.107], [5.918, 6.357, 10.446], [3.26, 8.761, 5.915], [7.933, 4.148, 18.016], [5.09, 1.649, 5.083], [9.194, 1.832, 6.124], [2.872, 1.935, 9.793], [3.873, 8.109, 12.384], [9.324, 9.931, 8.277], [7.195, 6.788, 12.647], [3.969, 6.852, 8.781], [2.619, 8.9, 7.393], [6.53, 4.688, 8.099], [0.465, 1.237, 9.444], [6.543, 3.03, 11.575], [3.077, 2.262, 8.226], [6.088, 8.315, 7.045], [6.265, 6.781, 6.555], [9.531, 5.904, 9.908], [0.977, 2.157, 11.884], [3.602, 1.123, 5.568], [5.951, 1.971, 12.64], [8.343, 5.433, 6.255], [1.749, 6.509, 7.756], [9.715, 0.605, 12.922], [10.468, 9.365, 11.228], [5.746, 3.326, 8.476], [9.46, 0.894, 8.932], [5.105, 7.529, 9.735], [5.972, 8.356, 8.678], [3.092, 10.142, 5.065], [4.138, 3.494, 8.326], [5.976, 7.89, 15.319], [0.23, 7.872, 21.911], [0.279, 9.623, 23.866], [3.896, 10.168, 19.407], [1.645, 9.622, 22.391], [9.047, 0.162, 19.279], [8.299, 9.041, 16.768], [6.894, 2.615, 22.41], [5.278, 6.77, 16.721], [5.482, 0.87, 21.921], [0.696, 2.095, 16.597], [1.654, 2.548, 20.339], [9.485, 4.366, 23.502], [6.412, 9.578, 20.3], [8.337, 9.619, 23.931], [0.701, 4.223, 19.694], [8.898, 7.646, 19.111], [8.005, 4.365, 22.123], [4.146, 9.241, 13.499], [6.894, 6.116, 22.409], [3.08, 9.62, 23.926], [8.339, 6.119, 23.931], [1.644, 2.621, 22.389], [3.247, 6.333, 16.508], [4.605, 8.24, 19.932], [5.096, 4.95, 18.169], [0.954, 4.962, 15.38], [6.897, 9.617, 22.405], [5.657, 4.998, 15.709], [0.763, 8.955, 17.814], [5.524, 2.615, 23.882], [5.478, 4.364, 21.923], [1.643, 6.122, 22.391], [2.76, 7.872, 22.107], [4.182, 6.335, 20.36], [8.008, 7.867, 22.118], [9.484, 7.868, 23.501], [4.227, 4.528, 19.933], [1.342, 6.086, 20.374], [5.479, 7.861, 21.923], [8.338, 2.615, 23.935], [9.486, 0.868, 23.5], [5.524, 6.113, 23.882], [7.716, 8.732, 14.982], [0.228, 4.37, 21.91], [5.413, 0.955, 19.764], [5.716, 8.069, 18.294], [1.744, 0.588, 14.103], [0.281, 2.621, 23.867], [0.356, 0.927, 19.811], [6.83, 2.43, 20.223], [4.227, 4.369, 23.504], [5.523, 9.617, 23.872], [0.706, 7.764, 19.467], [6.847, 6.027, 20.196], [2.762, 0.869, 22.105], [9.378, 1.731, 16.984], [4.227, 7.868, 23.504], [1.245, 9.626, 20.271], [4.476, 2.54, 18.799], [8.128, 2.148, 18.576], [2.758, 4.374, 22.107], [0.28, 6.119, 23.868], [6.483, 1.788, 14.537], [0.233, 0.875, 21.909], [4.228, 0.868, 23.502], [7.274, 6.325, 17.258], [9.441, 5.245, 19.726], [8.01, 0.868, 22.115], [7.686, 9.358, 18.576], [3.081, 2.62, 23.918], [3.081, 6.122, 23.923], [2.391, 9.637, 18.033], [9.613, 3.855, 11.338], [4.68, 3.425, 17.159], [8.823, 5.474, 15.539], [9.718, 4.318, 14.558], [3.429, 10.417, 14.709], [8.004, 3.304, 14.759], [7.309, 0.08, 14.562], [4.564, 1.233, 14.991], [9.709, 2.638, 19.696], [1.889, 5.206, 16.906], [6.686, 0.631, 18.231], [7.342, 4.479, 16.162], [6.287, 2.702, 16.524], [2.573, 4.599, 18.776], [2.781, 7.997, 18.943], [8.044, 5.957, 18.922], [9.344, 7.095, 11.013], [4.565, 6.67, 12.717], [3.148, 9.7, 16.354], [0.561, 3.724, 17.629], [9.812, 4.802, 12.872], [0.787, 6.283, 17.833], [2.977, 3.498, 16.444], [1.504, 0.959, 18.045], [9.125, 7.937, 13.752]]}, "structure_after_r2SCAN": {"cell_angstrom": [10.5, 10.5, 29.0], "elements": "O Si Si O O Si Si O O Si O O O O O O Si Si O O O O O Si O O O O O Si O O Si Si Si O O O O O Si O Si O O Si O Si O O O O O O Si Si Si O Si O Si O O O O O Si Si Si O O O O O O O Hf O O Hf Hf O Hf O Hf O O Hf O O O Hf O O Hf O Hf O O Hf O O O O Hf O O O Hf Hf O O O Hf O Hf O Hf O O O Hf O Hf O Hf O O O Hf O O Hf O O Hf O Hf O O O Hf O O Ti Ti Ti O Ti Ti O O O O W O Ti O O O W O O O O O O O O O", "tags": "01110110100100100000110011110000010110001101001101000110001101001101100012212112121121211212222111121122221221122221211121122112121112212211212211111111111111111111111111", "positions_angstrom": [[3.617, 1.126, 7.199], [0.422, 1.239, 13.28], [9.074, 10.135, 11.484], [8.629, 0.694, 10.322], [2.63, 7.328, 5.372], [5.818, 5.956, 12.018], [1.582, 1.288, 10.555], [6.095, 4.151, 5.609], [7.899, 9.055, 11.677], [1.507, 3.139, 5.995], [9.418, 0.23, 5.826], [1.744, 8.203, 9.686], [2.141, 4.634, 5.756], [0.182, 6.115, 5.818], [6.055, 2.838, 10.002], [10.441, 2.784, 5.662], [6.279, 2.517, 5.799], [1.749, 6.162, 6.148], [7.219, 9.412, 6.678], [8.988, 1.961, 7.749], [2.105, 10.394, 11.156], [-0.034, 2.257, 14.447], [2.459, 2.173, 5.098], [8.832, 9.543, 6.778], [5.981, 4.384, 12.181], [4.438, 8.46, 10.894], [0.268, 4.819, 10.254], [2.15, 8.002, 12.204], [9.32, 8.074, 6.382], [2.61, 7.685, 8.468], [4.846, 8.746, 6.139], [6.202, 2.205, 7.398], [6.778, 5.261, 6.6], [8.421, 7.564, 12.198], [9.443, 6.507, 6.754], [8.392, 4.608, 10.172], [8.104, 2.763, 11.745], [1.699, 2.822, 7.59], [9.465, 6.393, 8.385], [7.808, 2.2, 5.348], [1.437, 8.912, 11.075], [5.919, 6.34, 10.442], [3.26, 8.761, 5.915], [7.734, 3.67, 17.864], [5.09, 1.649, 5.083], [9.194, 1.832, 6.124], [2.842, 1.891, 9.785], [3.785, 8.031, 12.351], [9.324, 9.931, 8.277], [7.041, 6.795, 12.701], [3.969, 6.852, 8.781], [2.619, 8.9, 7.393], [6.53, 4.688, 8.099], [0.412, 1.256, 9.444], [6.492, 2.944, 11.576], [3.077, 2.262, 8.226], [6.088, 8.315, 7.045], [6.265, 6.781, 6.555], [9.498, 5.757, 9.853], [0.892, 2.067, 11.875], [3.602, 1.123, 5.568], [5.878, 1.851, 12.603], [8.343, 5.433, 6.255], [1.749, 6.509, 7.756], [9.601, 0.422, 12.815], [10.371, 9.232, 11.097], [5.746, 3.326, 8.476], [9.423, 0.891, 8.919], [5.107, 7.521, 9.735], [5.972, 8.356, 8.678], [3.092, 10.142, 5.065], [4.138, 3.494, 8.326], [5.635, 7.349, 15.166], [-0.205, 7.267, 21.73], [-0.157, 9.018, 23.685], [3.471, 9.578, 19.279], [1.209, 9.016, 22.21], [8.59, -0.38, 19.066], [7.926, 8.493, 16.588], [6.458, 2.01, 22.228], [4.963, 6.183, 16.52], [5.047, 0.264, 21.74], [0.282, 1.523, 16.433], [1.205, 1.956, 20.16], [9.05, 3.76, 23.32], [6.001, 8.983, 20.115], [7.902, 9.014, 23.75], [0.288, 3.639, 19.492], [8.53, 7.106, 18.942], [7.569, 3.759, 21.942], [4.053, 9.149, 13.491], [6.458, 5.51, 22.228], [2.645, 9.014, 23.744], [7.904, 5.514, 23.75], [1.209, 2.015, 22.207], [2.925, 5.826, 16.419], [4.196, 7.628, 19.749], [4.752, 4.231, 17.909], [0.646, 4.654, 15.238], [6.461, 9.012, 22.224], [5.404, 4.403, 15.481], [0.416, 8.364, 17.594], [5.088, 2.01, 23.701], [5.042, 3.759, 21.742], [1.208, 5.516, 22.21], [2.324, 7.267, 21.926], [3.814, 5.705, 20.088], [7.572, 7.262, 21.937], [9.048, 7.262, 23.32], [3.901, 3.897, 19.685], [0.949, 5.491, 20.205], [5.044, 7.255, 21.741], [7.903, 2.009, 23.754], [9.05, 0.263, 23.319], [5.089, 5.508, 23.701], [7.382, 8.232, 14.794], [-0.208, 3.765, 21.729], [5.015, 0.33, 19.572], [5.3, 7.482, 18.108], [1.576, 0.396, 14.058], [-0.155, 2.016, 23.686], [-0.107, 0.362, 19.642], [6.355, 1.871, 19.993], [3.791, 3.764, 23.322], [5.087, 9.012, 23.691], [0.337, 7.165, 19.286], [6.438, 5.437, 20.017], [2.326, 0.264, 21.924], [8.967, 1.134, 16.753], [3.791, 7.263, 23.322], [0.804, 9.051, 20.069], [4.064, 1.849, 18.469], [7.674, 1.584, 18.298], [2.322, 3.768, 21.926], [-0.156, 5.514, 23.687], [6.351, 1.41, 14.481], [-0.203, 0.27, 21.728], [3.792, 0.262, 23.321], [6.911, 5.776, 17.136], [9.055, 4.72, 19.7], [7.575, 0.262, 21.934], [7.272, 8.775, 18.38], [2.646, 2.015, 23.737], [2.646, 5.517, 23.742], [1.978, 9.112, 17.895], [9.609, 3.674, 11.253], [4.362, 2.692, 16.878], [8.439, 5.192, 15.309], [9.467, 4.067, 14.436], [3.245, 10.249, 14.712], [7.843, 2.895, 14.662], [6.953, -0.395, 14.416], [4.371, 1.125, 15.118], [9.283, 2.08, 19.429], [1.589, 4.667, 16.772], [6.242, 0.014, 18.009], [7.085, 4.034, 16.044], [6.242, 2.196, 16.517], [2.198, 3.98, 18.628], [2.373, 7.442, 18.787], [7.71, 5.405, 18.809], [9.21, 6.899, 10.977], [4.418, 6.552, 12.626], [2.838, 9.413, 16.221], [0.183, 3.176, 17.399], [9.715, 4.628, 12.775], [0.419, 5.678, 17.732], [2.616, 3.022, 16.256], [1.062, 0.391, 17.9], [9.045, 7.843, 13.646]]}, "run_times": ["melt and quench of 2 cells with the learned potential PET-MAD, 64 runs (170 atoms): 3,708 to 6,446 s each on 4 vCPUs (AMD EPYC).", "r²SCAN relaxation, 128 runs (170 atoms): 111 to 1,023 s each on 16 vCPUs (AMD EPYC, Intel Xeon).", "HSE06 single point, 4 runs (170 atoms): 633 to 946 s each on 16 vCPUs (AMD EPYC, Intel Xeon)."]}